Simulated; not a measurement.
{"formula": "CaBiCr2O8", "space_group": "F222", "property": "orbital make-up of the electronic states", "method": {"name": "r²SCAN+U (U = 1 eV on Cr), with Löwdin's projections of the states", "program": "our DFT code", "known_error": "In our tests on eleven compounds of Cr to Ni, VASP's U, which acts on other orbitals than our DFT code's, gave the d states 1 to 9 points more of the valence edge, in one made the lowest empty state another band's, and moved the d states' centre up by up to 0.4 eV and the anion's p down by up to 0.6 in the five where those were compared, while another choice of orbitals often changes a share by 10 to 60% of itself."}, "notes": ["Our DFT code projects the states on free atoms' orbitals, made orthogonal by Löwdin's method, and our own script averages over energy, so counts and shares are approximate.", "A shell's centre is the mean energy of the middle 80% of its filled states, over all its element's atoms, and its marks are the means around their 10% and 90% points. Its count includes its share of the bonds, so a formally empty shell has one too.", "What a shell has below the lowest energy that is counted, as in the 2s bands of N, O and F, is left out, so its count can be short.", "Energies are from the Fermi level, and states are counted down to −12 eV, or −17 for Bi 6s. A shell may have gaps between its marks, so its centre is a mean and needn't be a level. Weight in a distant band can pull a mark far out, and the centre too.", "The U lowers the filled states of the shell that it acts on and raises the empty ones, so these figures depend on its size.", "Densities of states are of both spins, and are converged to about 5%, except beside narrow peaks and in dips. Those at the Fermi level are averaged over about 0.1 eV, so beside a steep edge they take in its tail.", "The rest of the states lies in shells that aren't named, such as most elements' outer s, or in no orbital, as between the atoms. Most metals' empty p shells aren't projected on, so their neighbours' counts and shares take in part of that weight.", "The empty d shell of Ca is projected on for the shares, and not for the counts.", "The d shell of Ca is wide enough to take in part of the neighbours' states, so its weight at the Fermi level can be too high.", "These states are calculated without spin–orbit coupling, which would split Bi 6p.", "The remaining notes are on the crystal's structure and ground state.", "r²SCAN+U can choose the wrong magnetic order, or give one to a crystal that really has none.", "With a U, an order of the d orbitals can distort a crystal far more than it really does."], "caution": "The crystal's structure or ground state is in some doubt; see the notes after the results.", "structure": {"cell": {"a": 6.337, "b": 10.206, "c": 10.271}, "sites": [["Ca", "4a", 0, 0, 0], ["Bi", "4d", 0.25, 0.25, 0.75], ["Cr", "4b", 0, 0, 0.5], ["Cr", "4c", 0.25, 0.25, 0.25], ["O", "16k", 0.0865, 0.1599, 0.1612], ["O", "16k", 0.1646, 0.0926, 0.5889]], "relaxed_in": "r²SCAN+U (U = 1 eV on Cr)", "starting_structure": "a calculated one from the Alexandria database"}, "values": {"filled_shells": {"Bi 6s": {"electrons_per_atom": 1.8, "centre_eV": -9.53, "lower_mark_eV": -11.1, "upper_mark_eV": -2.8}, "Bi 6p": {"electrons_per_atom": 1.1, "centre_eV": -6.06, "lower_mark_eV": -6.8, "upper_mark_eV": -2.7}, "Cr 3d": {"electrons_per_atom": 3.9, "centre_eV": -5.58, "lower_mark_eV": -6.7, "upper_mark_eV": -2.8}, "O 2p": {"electrons_per_atom": 4.8, "centre_eV": -4.37, "lower_mark_eV": -6.4, "upper_mark_eV": -2.7}}, "states_at_the_fermi_level_per_eV_per_atom": 0.14, "mean_states_per_eV_per_atom_in_ranges_from_the_fermi_level": {"−1.5 to 0 eV": 0.055, "−0.3 to 0 eV": 0.23, "0 to 0.3 eV": 0.16, "0 to 1.5 eV": 0.32}, "shares_at_the_fermi_level_percent": {"Cr 3d": 50, "O 2p": 39, "Bi 6p": 3, "Ca 3d": 2, "the rest": 6}, "states_at_the_fermi_level_per_eV_per_atom_of_its_element": {"Ca 3d": 0.03, "Bi 6s": 0.005, "Bi 6p": 0.053, "Cr 3d": 0.43, "O 2p": 0.084}}, "ground_state": {"method": "r²SCAN+U", "program": "our DFT code", "energy_above_hull_meV_per_atom": 49, "magnetic_order": "ferromagnetic"}, "notes_on_the_results": {"notes": ["Within 1.5 eV of the Fermi level the density of states, per eV and atom and averaged over about 0.1 eV, is highest (0.47) at +0.75 eV. It stays above half of that from +0.23 to +1.48 eV. Unaveraged, it is under 0.002, as in a gap or a very light band, from about −2.20 to −0.50 eV.", "The remaining notes are on the crystal's structure and ground state.", "The crystal's structure is within 0.1 Å of space group I-4m2.", "The crystal's relaxation began in space group I-4m2 with 12 atoms in the primitive cell, and didn't keep that symmetry.", "The electrons with a U may settle in several states, and this is the lowest that a search found in this cell.", "The crystal comes out as a metal with its U, which suits insulators: a U favours moments, and an order of charges or orbitals that would open a gap can be missed."]}, "run_times": {"this_property": ["Our DFT code, r²SCAN+U single point with density of states, 2 runs (12 atoms, 8×8×8 k-mesh, 14×14×14 k-mesh for the density of states, spin-polarised): 2.0 min each on 16 vCPUs (AMD EPYC).", "Of these, the runs added for the analysis of the shells (methods run: r²SCAN+U) used 32 vCPU-minutes.", "Of these, the runs added for the analysis of the Fermi level (methods run: r²SCAN+U) used 33 vCPU-minutes.", "A calculation may also rest on runs that weren't added for it."]}}